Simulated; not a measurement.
{"formula": "SrSnO3", "space_group": "I4/mcm", "property": "point defect", "of": {"defect": "interstitial O"}, "method": {"name": "r²SCAN supercell at one k-point, searched from several starting structures in PBEsol, corrected for its size, and set against HSE06's band edges", "program": "VASP 6.6.1, with our DFT code for the band edges and the permittivity, and pydefect 0.10.1 for the correction", "known_error": "This sort of defect wasn't checked systematically, but donors' levels deeper than 0.1 eV were 0.4 eV from measured ones on average, and anion vacancies' 0.6 eV; formation energies were 0.5 eV off for Schottky and Frenkel pairs, nearly all in halides, and a like calculation of neutral oxygen vacancies was 0.8 eV off."}, "notes": ["Charges from +2 to −2 were calculated, in a supercell of 60 atoms whose images lie 9.9 Å apart. There, at one mean-value k-point, away from Γ, VASP relaxed 16 defect structures with PBEsol, and then, with r²SCAN, the best at each charge that the defect held. A relaxation stops, often at its first step in the second functional, once it is predicted to gain under 4 meV more in the first or 8 meV in the second, and that gain is counted. One that runs out of steps may have up to 50 meV left. The size correction (after Kumagai and Oba) uses a static permittivity of 15.2 to 18.8 by axis.", "O₂ is taken as no richer than at 1000 K and 1 bar, and all else is at 0 K.", "The remaining notes are on the crystal's structure and ground state.", "A real form can lie above another if it is made at high pressure or temperature. DFT can also misrank two forms, as r²SCAN puts rutile above anatase, and hcp Co above bcc.", "The gap in r²SCAN is typically 20 to 30% too narrow, by our tests."], "caution": "Some of these results are doubtful; see the notes after them.", "values": {"host_band_gap_eV": 3.48, "stable_charges": [1, 0, -2], "further_charges_may_be_stable": true, "transition_levels": [{"charges": "+1/0", "above_valence_band_eV": 0.73, "below_conduction_band_eV": 2.75}, {"charges": "0/-2", "above_valence_band_eV": 2.97, "below_conduction_band_eV": 0.51}], "formation_energy_with_fermi_level_at_valence_band_top_eV": {"+1": 1.89, "0": 2.62, "-1": 5.85, "-2": 8.57}, "formation_energy_with_fermi_level_in_mid_gap_eV": 2.62, "growth_for_these_energies": {"favours_the_defect": "most", "chemical_potentials_from_elements_at_0_K_eV": {"O": -1.1}, "in_equilibrium_with": ["O₂ gas at 1000 K and 1 bar"]}, "opposite_growth": {"chemical_potentials_from_elements_at_0_K_eV": {"O": -3.12}, "in_equilibrium_with": ["elemental Sn", "solid Sr₃Sn₂O₇ from the Materials Project"], "adds_to_formation_energy_eV": 2.02}, "unpaired_electrons": {"+1": 1, "0": 0, "-2": 0}, "capture_of_a_carrier": {"charge_before": -2, "captures": "hole", "zero_phonon_line_eV": 2.71, "relaxation_energy_eV": 1.31, "mean_phonon_energy_meV": 34, "huang_rhys_factor": 38.9, "classical_barrier_to_nonradiative_capture_eV": 0.37, "emission_peak_if_radiative_eV": 1.4, "emission_width_at_300_K_eV": 0.65}}, "structure": {"cell": {"a": 5.675, "c": 8.225}, "sites": [["Sr", "4b", 0, 0.5, 0.25], ["Sn", "4c", 0, 0, 0], ["O", "4a", 0, 0, 0.25], ["O", "8h", 0.1979, 0.6979, 0]], "relaxed_in": "r²SCAN", "starting_structure": "a calculated one from the Materials Project"}, "ground_state": {"method": "r²SCAN", "program": "our DFT code", "energy_above_hull_meV_per_atom": 7, "magnetic_order": "none"}, "notes_on_the_results": {"notes": ["Aligned by the mean electrostatic potential, HSE06's valence-band top lies 0.82 eV below r²SCAN's, and its conduction-band bottom 0.09 eV above r²SCAN's, whose gap is 2.57 eV with the supercell's settings. These values leave out spin–orbit coupling, which hardly changes the ground state's gap. Unless it is said below, a deep level stays put while those edges move, so its depth changes by that edge's shift.", "The level (0/−2) takes more than one electron at once (negative U), and there the charge −1 lies 0.26 eV higher.", "At a charge of −2, it has 2 Sn at 2.08 to 2.15 Å, 2 Sr at 2.31 to 2.40 Å and 2 O at 2.39 to 2.54 Å, and one O atom has moved 1.2 Å away from it. At a charge of 0, it has 1 O at 1.47 Å, and one O atom has moved 0.8 Å away from it. At a charge of +1, with one unpaired electron and 54% of the atoms' spin on two O, it has 1 O at 1.39 Å, and one O atom has moved 0.7 Å away from it. At a charge of +2, it has 1 O at 1.47 Å.", "From its element at 0 K, whatever else that would form, it costs 1.10 eV less.", "At a charge of −2 the defect can capture a hole from the valence-band top, which frees 2.71 eV. The atoms then move, by 3.6 amu^½ Å in mass-weighted distance, and give 1.31 eV to phonons, so the emission peaks at 1.40 eV. Of that relaxation, 0.36 eV is the correction for the cell's size, mostly for the ions' polarisation beyond it. The motion and its forces are only those within the cell. By the forces that set off that motion, the phonons' mean energy is 34 meV, and so the Huang–Rhys factor is 39. That makes the band 0.50 eV wide at half its height in the cold, and 0.65 eV at 300 K. The two states' parabolas cross 0.37 eV up, which is the classical barrier to capture without light. Any error in HSE06's gap passes into these energies. This capture is at the level (−1/−2), 2.71 eV above the valence-band top and 0.76 eV below the conduction-band bottom. That isn't among the levels above, since the state at a charge of −1 misses being stable by 0.26 eV where it comes nearest. In that state, with one unpaired electron and 90% of the atoms' spin on two O, it has 1 O at 2.06 Å, 2 Sn at 2.10 to 2.28 Å and 2 Sr at 2.37 to 2.47 Å, and one O atom has moved 1.0 Å away from it. Stiff modes rule the phonons' mean energy, so the Huang–Rhys factor is a lower bound. The hole is taken from its band's edge, though by this method it first traps itself in this crystal, by 0.48 eV, which would lower the zero-phonon line by as much. In our tests in GaN, this method's emission peaks were 0.15 to 0.9 eV too low.", "At a charge of +2, but for the move of the valence-band top to HSE06's, holes are bound hardly more deeply than in the perfect crystal, if at all, and may lie on the host. So that charge isn't counted. Whether a charge more positive than +1 is stable isn't known, since that turns on an energy that this method can't give.", "These numbers aren't settled, and are only for information. With the Fermi level at the valence-band top, the formation energy came out at 1.81 eV at a charge of +2. Counted from the valence-band top, the runs put the level (+2/+1) at 0.08 eV.", "The level (+1/0) lies inside r²SCAN's own valence band, and would leave the gap if it moved with that edge to HSE06's. Each charge's spin was chosen in PBEsol, at a k-point that splits degenerate levels, so a higher one may be the true one. Only its likeliest places were calculated, so a lower one may have been missed. Only the nearest neighbours are listed, so longer bonds may be left out. HSE06 often makes so wide a gap too narrow, by a few tenths of an eV or, in the widest, by over 2 eV, so levels may lie further from one edge or both than is given, and one just inside the true gap may be missed. The edges' error also passes into the formation energies of charged states, and of those with a shallow or localised carrier.", "The remaining notes are on the crystal's structure and ground state.", "The crystal lies 7 meV per atom above another structure of this formula, a measured one (COD 9014162) in space group Pnma."]}, "run_times": {"this_property": ["Our DFT code, HSE06 single point with band energies (10 atoms, 75 k-points, bands at 3 k-points): 27 s on 16 vCPUs (AMD EPYC).", "Our DFT code, r²SCAN single point with band energies (10 atoms, 5×5×5 k-mesh, bands at 4 k-points): 6 s on 4 vCPUs (AMD EPYC).", "Our DFT code, r²SCAN DFPT Γ-point phonons, permittivity and Born charges with their ground state (10 atoms, 5×5×5 k-mesh, further k-points of its own for the field's response): 19 s on 16 vCPUs (AMD EPYC).", "pydefect, finite-size charge corrections, 17 runs: 2 to 3 s each on 4 vCPUs (AMD EPYC), summing to 49 s.", "Its runs, timed or not, include those on the perfect crystal, and any on an element, but not those behind its hull of competing phases."]}}